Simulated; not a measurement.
{"formula": "NaPr4N2I7", "space_group": "Pna2_1", "property": "electric field gradients and quadrupole couplings", "method": {"name": "r²SCAN+rVV10", "program": "our DFT code", "known_error": "In our tests on 74 crystals, 83 quadrupole couplings of various elements lay typically 10% from the measured ones, and within 25% four times in five, though small ones can be far off."}, "notes": ["The gradients are for atoms at rest. Vzz is the tensor's principal value of largest size. A coupling is the size of eQVzz/h, for the isotope's tabulated quadrupole moment Q (Stone, IAEA, INDC(NDS)-0833, 2021). A site's number counts its element's sites in the structure's order.", "Spin–orbit coupling is left out, which can move the gradients at and beside I. In our tests it moved some heavy elements' by next to nothing, and Bi's in Bi₂Se₃ by over half.", "Any hyperfine field from the 4f moments of Pr is left out.", "The remaining notes are on the crystal's structure and ground state.", "Pr is calculated as trivalent, with its 4f electrons held in the core, so their moment and levels are left out. Its PAW file is pslibrary's, regenerated with an added f projector that was set by agreement with VASP.", "The gap in r²SCAN+rVV10 is usually too narrow, but the 4f levels that are left out, above all Pr's and Tb's, can really lie inside a wide gap, and make the real one narrower still.", "With spin–orbit coupling a gap in r²SCAN+rVV10 is usually too narrow, so it needn't be nearer the real one than the gap without.", "The ground state's values with spin–orbit coupling are our DFT code's without it, plus the changes that VASP finds in r²SCAN, since our DFT code can't add it with our PAW files that hold 4f electrons in the core."], "caution": "Some of these results are doubtful; see the notes after them.", "structure": {"cell": {"a": 14.022, "b": 10.85, "c": 12.126}, "sites": [["Na", "4a", 0.0972, 0.0534, 0], ["Pr", "4a", 0.0861, 0.3722, 0.3295], ["Pr", "4a", 0.0876, 0.6234, 0.565], ["Pr", "4a", 0.0911, 0.3922, 0.8098], ["Pr", "4a", 0.1033, 0.5942, 0.0735], ["N", "4a", 0.0033, 0.4883, 0.1947], ["N", "4a", 0.0042, 0.4978, 0.9443], ["I", "4a", 0.0157, 0.8554, 0.7064], ["I", "4a", 0.0298, 0.178, 0.5364], ["I", "4a", 0.053, 0.8241, 0.3586], ["I", "4a", 0.2078, 0.3145, 0.0495], ["I", "4a", 0.229, 0.638, 0.8407], ["I", "4a", 0.239, 0.399, 0.5865], ["I", "4a", 0.255, 0.5726, 0.2896]], "relaxed_in": "r²SCAN+rVV10", "starting_structure": "a calculated one from the Materials Project"}, "values": {"sites": {"Na": {"Vzz_1e21_V_per_m2": -0.49, "asymmetry": 0.41, "isotope": "23Na", "quadrupole_coupling_size_MHz": 1.24, "highest_NQR_line_MHz": 0.637}, "Pr1": {"Vzz_1e21_V_per_m2": null}, "Pr2": {"Vzz_1e21_V_per_m2": null}, "Pr3": {"Vzz_1e21_V_per_m2": null}, "Pr4": {"Vzz_1e21_V_per_m2": null}, "N1": {"Vzz_1e21_V_per_m2": -1.03, "asymmetry": 0.23, "isotope": "14N", "quadrupole_coupling_size_MHz": 0.508, "highest_NQR_line_MHz": 0.411}, "N2": {"Vzz_1e21_V_per_m2": -1.08, "asymmetry": 0.44, "isotope": "14N", "quadrupole_coupling_size_MHz": 0.534, "highest_NQR_line_MHz": 0.459}, "I1": {"Vzz_1e21_V_per_m2": -11.8, "asymmetry": 0.51, "Vzz_axis": "at 36° to its shortest bond (to Na)", "isotope": "127I", "quadrupole_coupling_size_MHz": 196, "highest_NQR_line_MHz": 56.2}, "I2": {"Vzz_1e21_V_per_m2": -8.2, "asymmetry": 0.78, "Vzz_axis": "at 35° to its shortest bond (to Na)", "isotope": "127I", "quadrupole_coupling_size_MHz": 136, "highest_NQR_line_MHz": 37.4}, "I3": {"Vzz_1e21_V_per_m2": -6.93, "asymmetry": 0.91, "Vzz_axis": "at 38° to its shortest bond (to Na)", "isotope": "127I", "quadrupole_coupling_size_MHz": 115, "highest_NQR_line_MHz": 31.0}, "I4": {"Vzz_1e21_V_per_m2": 14.8, "asymmetry": 0.72, "Vzz_axis": "at 66° to its shortest bond (to Na)", "isotope": "127I", "quadrupole_coupling_size_MHz": 246, "highest_NQR_line_MHz": 68.2}, "I5": {"Vzz_1e21_V_per_m2": -16.7, "asymmetry": 0.97, "isotope": "127I", "quadrupole_coupling_size_MHz": 278, "highest_NQR_line_MHz": 73.9}, "I6": {"Vzz_1e21_V_per_m2": -13.3, "asymmetry": 0.88, "Vzz_axis": "at 42° to its shortest bond (to Na)", "isotope": "127I", "quadrupole_coupling_size_MHz": 221, "highest_NQR_line_MHz": 59.5}, "I7": {"Vzz_1e21_V_per_m2": -17.7, "asymmetry": 0.61, "Vzz_axis": "at 90° to its shortest bond (to Pr)", "isotope": "127I", "quadrupole_coupling_size_MHz": 294, "highest_NQR_line_MHz": 82.9}}}, "ground_state": {"method": "r²SCAN+rVV10", "program": "our DFT code", "energy_above_hull_meV_per_atom": 0, "magnetic_order_without_4f_moments": "none"}, "notes_on_the_results": {"notes": ["In 10²¹ V/m², Vzz comes out as +10.8 (asymmetry 0.76) at Pr1, +13.9 (asymmetry 0.74) at Pr2, +10.2 (asymmetry 0.19) at Pr3 and +12.6 (asymmetry 0.28) at Pr4. That isn't given as a value, since the 4f electrons are frozen as a round shell, which leaves out their own gradient.", "By Löwdin's projections, I4's p orbital along the axis of Vzz holds 1.74 electrons, and the two across it 1.85 each on average; I5's p orbital along the axis of Vzz holds 1.89 electrons, and the two across it 1.77 each on average; I7's p orbital along the axis of Vzz holds 1.89 electrons, and the two across it 1.78 each on average. These counts move charge from anions to cations, so they compare only between sites with like neighbours, and to about 0.03 electron. In our tests an imbalance of under 0.2 electron followed the gradient poorly.", "Where the asymmetry is near 1, Vzz's sign and axis say little.", "The remaining notes are on the crystal's structure and ground state.", "The ground state's band edges weren't searched for again with spin–orbit coupling, so its gap with that may be too wide."]}, "run_times": {"this_property": ["Our DFT code, r²SCAN+rVV10 single point with electric field gradients (56 atoms, 24 k-points): 4.0 min on 16 vCPUs (Intel Xeon).", "Our DFT code, r²SCAN+rVV10 single point (56 atoms, 24 k-points): 6.1 min on 16 vCPUs (Intel Xeon).", "Together these used 2.7 vCPU-hours."]}}